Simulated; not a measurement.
{"formula": "RuSb2", "space_group": "Pnnm", "property": "point defect", "of": {"defect": "Ge on Sb's site"}, "method": {"name": "DD-RSH-CAM supercell at one k-point, with the atoms held where r²SCAN left them after a search in PBEsol, and corrected for its size", "program": "Our DFT code for the hybrid's energies, with VASP 6.6.1 for the search and the defect's orbitals, our DFT code for the band gap and the permittivities, and pydefect 0.10.1 for the correction", "known_error": "Four deep acceptors' levels were 0.4 to 1.2 eV deeper than measured. Those checks against measurement, and any on this hybrid's levels in the notes, took its energies from VASP, and weren't repeated with our DFT code's, which are used here."}, "notes": ["Charges from +1 to −1 were calculated, in a supercell of 48 atoms whose images lie 11.1 Å apart. There, at one mean-value k-point, away from Γ, VASP relaxed nine defect structures with PBEsol, and then, with r²SCAN, the best at each charge that the defect held. A relaxation stops, often at its first step in the second functional, once it is predicted to gain under 4 meV more in the first or 8 meV in the second, and that gain is counted. One that runs out of steps may have up to 50 meV left. The size correction (after Kumagai and Oba) uses a static permittivity of 31 to 36 by axis.", "This method can miss carriers that trap themselves on low-spin Co in its oxides, so it may miss one on Ru here, and a shallow level may in truth be deep.", "Only the nearest neighbours are listed, so longer bonds may be left out.", "A shallow level's depth isn't the hybrid's own, since the model takes its mass and permittivity from the study in r²SCAN."], "caution": "The crystal's structure or ground state is in some doubt; see the notes after the results.", "structure": {"cell": {"a": 5.979, "b": 6.714, "c": 3.214}, "sites": [["Ru", "2a", 0, 0, 0], ["Sb", "4g", 0.1825, 0.3588, 0]], "relaxed_in": "r²SCAN", "starting_structure": "a measured one from the Crystallography Open Database"}, "values": {"host_band_gap_eV": 0.34, "stable_charges": [0, -1], "transition_levels": [{"charges": "0/-1", "above_valence_band_eV": 0.0, "below_conduction_band_eV": 0.34, "kind": "shallow acceptor"}]}, "ground_state": {"method": "r²SCAN", "program": "our DFT code", "energy_above_hull_meV_per_atom": 0, "magnetic_order": "none"}, "notes_on_the_results": {"notes": ["VASP then ran DD-RSH-CAM on three of the defect's structures and on the perfect cell, with the atoms held. Those are the states that were stable in r²SCAN or might become so, and the hybrid hasn't tested any other charge. The valence-band top is the perfect cell's highest level, moved by r²SCAN's step from its k-point to the true top, and the gap of 0.3 eV is DD-RSH-CAM's by our DFT code. These values leave out spin–orbit coupling, which widens the ground state's gap by 0.03 eV. DD-RSH-CAM's share of exact exchange falls from 100% at short range to 5% at long range, which is the inverse of the crystal's electronic permittivity, and is half way between at 0.4 Å. Where a band edge is made of d levels whose shell isn't full, DD-RSH-CAM's gap can be far too wide: by 1 to 3 eV in the monoxides from MnO to NiO (Liu et al., 2020, J. Phys.: Condens. Matter 32, 015502). In our tests it is 0.7 eV too wide in TiO₂, whose shell is empty, and in LiCoO₂, whose cobalt has no moment, it is 6.5 eV where HSE06 gives 4.2. Our DFT code then ran each of VASP's DD-RSH-CAM supercells again, with its own PAW files, starting from VASP's spins, and sought no other spin. The hybrid's energies and forces, the potentials for its size corrections and the perfect cell's levels are all our DFT code's. VASP's runs give only the shapes and heights of the defect's orbitals, which decide whether a state counts, and the atoms' shares of the spin.", "As the Fermi level rises through the gap, the defect's charge goes from 0 to −1. (0/−1) is shallow: no deeper state of its hole was found, and a hydrogen-like model with a calculated band mass of 0.42 free-electron masses binds it by under 0.01 eV. No positive state was found to be stable in the gap (though the crossing (+1/−1) lies only 0.03 eV inside the valence band).", "Counting from the valence-band top, the study from r²SCAN's energies, in HSE06's gap of 0.5 eV, has (+1/−1) at 0.16 eV. That puts (+1/−1) 0.33 eV below HSE06's conduction-band bottom.", "At a charge of −1, it has 3 Ru at 2.57 to 2.61 Å and 3 Sb at 2.80 to 3.17 Å, where Sb had 3 Ru at 2.66 Å and 3 Sb at 2.89 to 3.21 Å.", "The remaining notes are on the crystal's structure and ground state.", "In r²SCAN, a gap as narrow as this crystal's is often half the real one, or less."]}, "run_times": {"this_property": ["Our DFT code, r²SCAN DFPT permittivity and Born charges with their ground state (6 atoms, 300 k-points, further k-points of its own for the field's response): 47 s on 16 vCPUs (AMD EPYC).", "Our DFT code, RPA@r²SCAN dielectric matrix at one q-point with its ground state (6 atoms, 4 k-points, 1,158 empty bands, 150 eV screening cutoff): 22 s on 16 vCPUs (AMD EPYC).", "Our DFT code, DD-RSH-CAM single point (6 atoms, 108 k-points): 45 s on 16 vCPUs (AMD EPYC).", "Our DFT code, DD-RSH-CAM's screened stand-in single point with band energies, 3 runs (6 atoms, 108 k-points): from 97 s (bands at 7 k-points) to 1.9 min (bands at 10 k-points) on 16 vCPUs (AMD EPYC), summing to 5.2 min.", "Our DFT code, r²SCAN single point (6 atoms, 72 k-points): 6 s on 4 vCPUs (AMD EPYC).", "Our DFT code, HSE06 single point with band energies, 3 runs (6 atoms, 108 k-points): from 66 s (bands at 7 k-points) to 93 s (bands at 9 k-points) on 16 vCPUs (AMD EPYC), summing to 4.0 min.", "Our DFT code, r²SCAN single point with band energies (6 atoms, 225 k-points, bands at 4 k-points): 10 s on 4 vCPUs (AMD EPYC).", "Our DFT code, r²SCAN DFPT Γ-point phonons, permittivity and Born charges with their ground state (6 atoms, 300 k-points, further k-points of its own for the field's response): 67 s on 16 vCPUs (AMD EPYC).", "pydefect, finite-size charge corrections, 12 runs: 2 to 3 s each on 4 vCPUs (AMD EPYC), summing to 30 s.", "Our DFT code, DD-RSH-CAM single point of a supercell, 4 runs (48 atoms, 1 k-point): from 3.2 min to 15 min (spin-polarised) on 4 vCPUs (Intel Xeon), summing to 28 min.", "Its runs, timed or not, include those on the perfect crystal, and the semilocal search for the defect's structures."]}}